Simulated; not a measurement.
{"formula": "Ti8Al4CN3", "space_group": "P-3m1", "property": "plasma frequency and Fermi velocity", "method": {"name": "r²SCAN", "program": "The DFT code and BoltzTraP2 26.3.1", "known_error": "In our tests on 28 metals, its plasma frequencies missed the measured ones by 13% in the median and were mostly too high, most of all in the magnets Fe and FeSn, at 1.7 and 2.6 times the measured."}, "notes": ["BoltzTraP2 interpolated the bands from 2114 irreducible k-points. The sums over the Fermi surface are at 300 K, without spin–orbit coupling. The plasma frequency is Drude's, unscreened. All electrons are taken to have one mean free path λ, which isn't calculated. Correlations that make electrons heavier are left out."], "values": {"plasma_frequency_eV": 3.19, "rms_fermi_velocity_1e5_m_per_s": 3.36, "resistivity_times_mean_free_path_1e-16_ohm_m2": 18.0, "lowest_plasma_frequency_eV": 2.16, "highest_plasma_frequency_eV": 3.6, "resistivity_times_mean_free_path_along_best_axis_1e-16_ohm_m2": 14.9, "resistivity_times_mean_free_path_along_worst_axis_1e-16_ohm_m2": 30.3}, "structure": {"cell": {"a": 2.997, "c": 27.257}, "sites": [["Ti", "2d", "1/3", "2/3", 0.0428], ["Ti", "2d", "1/3", "2/3", 0.2089], ["Ti", "2d", "1/3", "2/3", 0.5425], ["Ti", "2d", "1/3", "2/3", 0.7062], ["Al", "2d", "1/3", "2/3", 0.3758], ["Al", "2d", "1/3", "2/3", 0.8734], ["C", "1a", 0, 0, 0], ["N", "1b", 0, 0, 0.5], ["N", "2c", 0, 0, 0.2512]], "relaxed_in": "r²SCAN", "starting_structure": "a calculated one from the Materials Project"}, "ground_state": {"method": "r²SCAN", "program": "dft", "energy_above_hull_meV_per_atom": 3, "magnetic_order": "none"}, "notes_on_the_results": {"notes": ["The plasma frequency is 3.60 eV in the ab plane and 2.16 along c, with a root mean square of 3.19. On their own k-mesh, these sums have 0.46 states per eV and atom at the Fermi level.", "The resistivity times λ is 14.9 × 10⁻¹⁶ Ω m² in the ab plane and 30.3 along c, with a harmonic mean of 18.0."]}, "run_times": {"this_property": ["r²SCAN single point with band energies, 10 runs (16 atoms, 338 k-points): from 9 s (bands at 122 k-points) to 38 s (bands at 1,057 k-points) on 16 vCPUs (AMD EPYC), summing to 3.5 min.", "BoltzTraP2, band interpolation and Boltzmann transport, 5 runs (16 atoms, 12 bands): from 4 s (48 irreducible k-points) to 38 s (2,114 irreducible k-points) on 4 vCPUs (AMD EPYC), summing to 62 s.", "Together these used 60 vCPU-minutes."]}}